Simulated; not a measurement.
{"formula": "Na2ErSbS4", "space_group": "P2/m", "property": "band gap", "method": {"name": "HSE06, without phonons or spin–orbit coupling, but for the values that name the coupling", "program": "our DFT code", "known_error": "In our tests on six semiconductors with 4f electrons in the core, HSE06's gap was narrower than the measured one, mostly an edge of absorption, by 0.35 eV on average and by up to 0.6."}, "notes": ["Real 4f levels can lie within the gap, and absorb light below it.", "Coordinates of k are in the reciprocal axes of the conventional cell.", "The remaining notes are on the crystal's structure and ground state.", "Er is calculated as trivalent, with its 4f electrons held in the core, so their moment and levels are left out. Its PAW file is pslibrary's, regenerated with an added f projector that was set by agreement with VASP.", "The ground state's values with spin–orbit coupling are our DFT code's without it, plus the changes that VASP finds in r²SCAN, since our DFT code can't add it with our PAW files that hold 4f electrons in the core."], "values": {"band_gap_eV": 2.11, "gap_type": "indirect", "valence_top_at": "zone-boundary point k = (0, 0.5, 0)", "conduction_bottom_at": "zone-boundary point k = (0, 0, 0.5)", "least_direct_gap_eV": 2.28, "least_direct_gap_at": "zone-boundary point k = (0.5, 0, 0)", "band_gap_with_spin_orbit_eV": 2.06, "least_direct_gap_with_spin_orbit_eV": 2.23}, "structure": {"cell": {"a": 6.888, "b": 3.945, "c": 6.998, "beta": 108.94}, "sites": [["Na", "1a", 0, 0, 0], ["Na", "1e", 0.5, 0.5, 0], ["Er", "1f", 0, 0.5, 0.5], ["Sb", "1g", 0.5, 0, 0.5], ["S", "2m", 0.2394, 0, 0.7264], ["S", "2n", 0.2519, 0.5, 0.2701]], "relaxed_in": "r²SCAN", "starting_structure": "a calculated one from the Alexandria database"}, "ground_state": {"method": "r²SCAN", "program": "our DFT code", "energy_above_hull_meV_per_atom": 29, "band_gap_eV": 1.79, "band_gap_with_spin_orbit_eV": 1.74, "magnetic_order_without_4f_moments": "none"}, "notes_on_the_results": {"notes": ["The gap with spin–orbit coupling is HSE06's, less the 0.05 eV that the coupling takes from the gap in VASP's r²SCAN on this structure. That is only an estimate. The least direct gap with it is estimated in the same way. The coupling can't be added in our DFT code, since our PAW files with 4f electrons in the core are only scalar-relativistic."]}, "run_times": {"this_property": ["Our DFT code, HSE06 single point with band energies (8 atoms, 54 k-points, bands at 9 k-points): 58 s on 16 vCPUs (AMD EPYC)."]}}